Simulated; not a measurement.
{"formula": "FePt2Zn", "space_group": "I4/mmm", "property": "magnetic ground state among collinear orders", "method": {"name": "r²SCAN", "program": "dft", "known_error": "On metals of V to Ni other than oxides and halides in our tests, it told rightly whether a magnet has a net moment or is an antiferromagnet in 82 of 96, made strong magnets' net moments 14% too large on average, and gave moments to 13 of 22 that have no magnetic order. Its competing phases and elements may have used any of our builds. Put on one zero, their energies agreed within 0.13 meV per atom in nine of ten, but about one magnetic run in fifty ended in another state."}, "notes": ["The moments are spins alone, and a site's is that within a sphere whose radius is about 0.4 of its atom's shortest bond.", "The values with spin–orbit coupling rest on a further run, with no atom moved and the spins started along c. All the others leave it out.", "Moments that are too large can reverse the polarisation's sign, as they do in iron.", "In our tests r²SCAN made most magnetic metals' net moments too large, a few by over half. A weak moment can be several times too large, and even a large one may not be real."], "caution": "Some of these results are doubtful; see the notes after them.", "structure": {"cell": {"a": 3.971, "c": 7.155}, "sites": [["Fe", "2a", 0, 0, 0], ["Pt", "4d", 0, 0.5, 0.25], ["Zn", "2b", 0, 0, 0.5]], "relaxed_in": "r²SCAN", "starting_structure": "a calculated one from the Alexandria database"}, "values": {"magnetic_order": "ferromagnetic", "kind_of_order_is_decided_in_this_method": true, "net_moment_μB_per_formula_unit": 3.96, "magnetisation_T": 0.82, "site_moments_μB": {"Fe": 3.44, "Pt": 0.31}, "spin_polarisation_at_fermi_level_percent": -7, "with_spin_orbit": {"sizes_of_spin_moments_μB": {"Fe": 3.43, "Pt": 0.3}, "net_spin_moment_μB_per_formula_unit": 3.94}, "without_it_on_the_same_k_points": {"sizes_of_spin_moments_μB": {"Fe": 3.44, "Pt": 0.31}, "net_spin_moment_μB_per_formula_unit": 3.97}, "list_of_orders": [{"order": "parallel spins", "energy_meV_per_magnetic_atom": 0}, {"order": "spins opposed in half of the Fe–Fe pairs at 3.97 Å, 1/4 at 4.55 Å and none at 7.15 Å", "energy_meV_per_magnetic_atom": 75}, {"order": "spins opposed in all of the Fe–Fe pairs at 3.97 Å, half at 4.55 Å and all at 7.15 Å", "energy_meV_per_magnetic_atom": 85}, {"order": "spins opposed in all of the Fe–Fe pairs at 3.97 Å, half at 4.55 Å and none at 7.15 Å", "energy_meV_per_magnetic_atom": 104}]}, "ground_state": {"method": "r²SCAN", "program": "dft", "energy_above_hull_meV_per_atom": 0}, "notes_on_the_results": {"notes": ["By their coarse meshes of k-points, the list's energies can be several meV off.", "The polarisation is averaged over about 0.1 eV, and is negative since it favours the minority spin.", "This is the lowest state found from nine collinear starts. The list's distances and energies, per Fe, are from rougher runs with fewer k-points, on the structure relaxed from parallel spins. With the two compared states relaxed and with the full k-points, the best other state of short period (spins opposed in all of the pairs at 3.97 Å, half at 4.55 Å and none at 7.15 Å) lies 101 meV per Fe higher. An order that turns over less often, as with two layers up and two down, or unevenly, as with one spin in four, lies closer to parallel spins, at +75 meV per Fe in the rougher runs, but isn't counted as the best other state. At least one more order whose period is longer than the shortest in its direction lies closer too, and isn't counted either. The list leaves out further states, from +132 up.", "Spin–orbit coupling takes the ground state's density of states at the Fermi level from 0.21 to 0.25 per eV per atom."]}}